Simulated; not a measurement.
{"formula": "La2CoHfO6", "space_group": "P2_1/c", "property": "lattice thermal conductivity", "of": {"temperature_K": 600}, "method": {"name": "the phonons' Boltzmann equation with three-phonon, four-phonon and isotope scattering but none by spins, and wave-like tunnelling between branches, on forces from r²SCAN+U", "program": "The DFT code, phono3py 4.13 and FourPhonon 1.3, with our own scripts for the force constants", "known_error": "In our test of r²SCAN near 300 K on 7 crystals with such strongly damped phonons, it was typically a factor of 1.4 from the measured value, and mostly too low. None of those was a metal or a magnet, or held hydrogen."}, "notes": ["The crystal is taken as perfectly ordered, and any mixing of its elements on one kind of site, as in a solid solution, would usually lower the conductivity, and greatly if their masses differ widely.", "The conductivity is a mean over directions, for the perfect lattice as it is at 0 K, whether or not that survives to this temperature.", "The force constants were fitted to the forces in 36 randomly displaced supercells, with Born charges found by perturbation theory with PBEsol+U, on the crystal as relaxed in that, with a U of 3.32 eV on Co.", "The forces are those of the antiferromagnetic state that was calculated, at 0 K. Heat that the spins carry is left out, and so is their scattering of phonons. That scattering would lower the lattice's part, above all where the spins are disordered. In our test at 300 K, MnF₂, MnO and MnTe, and NiO and Fe₂O₃ with a U, came out at 0.7 to 1.4 times their measured conductivities, but Cr₂O₃ at 3.4 times.", "The strongest bonds set the cubic forces' share, which says little of a loosely held atom.", "The carriers' medians are weighted by the heat that each mode carries, and that of the free path needn't be the product of the other two. These medians follow whichever modes still carry the heat, so more scattering can raise them.", "Branches are counted from the lowest at each wavevector.", "The phonons' mesh has 315 wavevectors, and a listed mode's share of the heat is that of all its equivalent wavevectors together. The modes nearest Γ also stand for the longer waves that the mesh misses, so their shares, and those of the lowest frequencies, depend on the mesh.", "Tunnelling between branches is in the conductivity, and is left out of the shares of the heat and of the medians.", "The heat capacity and the diffusivity too are the vibrations' alone.", "Wavevectors q are in the reciprocal axes of the conventional cell.", "The values leave out spin–orbit coupling.", "The remaining notes are on the crystal's structure and ground state.", "In our tests on oxides, the gap in r²SCAN with a U missed measured ones by 0.5 eV on average, and was about as often too wide as too narrow.", "r²SCAN+U can choose the wrong magnetic order, or give one to a crystal that really has none."], "caution": "Some of these results are doubtful; see the notes after them.", "values": {"conductivity_W_per_m_K": 2.1, "conductivity_by_axis_W_per_m_K": {"a": 2.3, "b": 1.9, "c": 2.2}, "isotopically_pure_conductivity_W_per_m_K": 2.1, "conductivity_in_100_nm_grains_W_per_m_K": 1.8, "conductivity_by_axis_within_one_100_nm_grain_W_per_m_K": {"a": 1.9, "b": 1.6, "c": 1.8}, "frequency_below_which_heat_is_carried_in_100_nm_grains_cm-1": {"50%": 59, "90%": 227}, "percent_of_heat_by_the_lowest_three_branches_in_100_nm_grains": 67, "lattice_thermal_diffusivity_mm2_per_s": 0.72, "isochoric_heat_capacity_MJ_per_m3_K": 2.96, "heat_carriers": {"median_free_path_nm": 21, "median_speed_km_per_s": 2.6, "median_lifetime_ps": 5.3, "percent_of_heat_capacity_that_carries_half_the_heat": 0.39}, "frequency_below_which_heat_is_carried_cm-1": {"50%": 47, "90%": 167}, "percent_of_heat_by_frequency_cm-1": {"0 to 50": 51, "50 to 100": 30, "100 to 150": 7, "150 to 200": 3, "200 to 250": 2, "250 to 300": 2, "300 to 350": 1, "over 350": 4}, "percent_of_heat_by_branch": {"1": 21, "2": 27, "3": 26, "4": 3, "5": 3, "6": 1, "7 to 60": 20}, "modes_that_carry_the_most_heat": [{"branch": 3, "at": "q = (1/9, 0, −1/5)", "equivalent_wavevectors": 2, "frequency_cm-1": 43, "speed_km_per_s": 5.5, "lifetime_ps": 16, "percent_of_heat": 5.3}, {"branch": 3, "at": "q = (1/9, 0, 0)", "equivalent_wavevectors": 2, "frequency_cm-1": 45, "speed_km_per_s": 5.4, "lifetime_ps": 14, "percent_of_heat": 4.7}, {"branch": 3, "at": "q = (0, 1/7, 0)", "equivalent_wavevectors": 2, "frequency_cm-1": 43, "speed_km_per_s": 4.8, "lifetime_ps": 9.1, "percent_of_heat": 2.8}, {"branch": 1, "at": "q = (0, 0, 1/5)", "equivalent_wavevectors": 2, "frequency_cm-1": 25, "speed_km_per_s": 2.9, "lifetime_ps": 29, "percent_of_heat": 2.8}, {"branch": 2, "at": "q = (0, 1/7, 0)", "equivalent_wavevectors": 2, "frequency_cm-1": 27, "speed_km_per_s": 3.2, "lifetime_ps": 20, "percent_of_heat": 2.7}, {"branch": 3, "at": "q = (0, 1/7, 1/5)", "equivalent_wavevectors": 4, "frequency_cm-1": 65, "speed_km_per_s": 5.0, "lifetime_ps": 5.2, "percent_of_heat": 2.6}, {"branch": 2, "at": "q = (0, 0, 1/5)", "equivalent_wavevectors": 2, "frequency_cm-1": 27, "speed_km_per_s": 3.2, "lifetime_ps": 22, "percent_of_heat": 2.5}, {"branch": 3, "at": "q = (1/9, 1/7, −1/5)", "equivalent_wavevectors": 4, "frequency_cm-1": 60, "speed_km_per_s": 5.0, "lifetime_ps": 4.7, "percent_of_heat": 2.5}], "heat_capacity_weighted_anharmonic_linewidth_percent_of_frequency": 6.4, "cubic_forces_at_classical_thermal_displacements_percent_of_harmonic": 21, "four_phonon_percent_of_heat_carrying_phonons_scattering": 11, "tunnelling_percent_of_conductivity": 28}, "structure": {"cell": {"a": 5.658, "b": 5.8, "c": 9.842, "beta": 124.79}, "sites": [["La", "4e", 0.2364, 0.0479, 0.7486], ["Co", "2a", 0, 0, 0], ["Hf", "2d", 0.5, 0, 0.5], ["O", "4e", 0.1566, 0.2007, 0.4506], ["O", "4e", 0.2464, 0.7085, 0.4456], ["O", "4e", 0.3518, 0.0332, 0.2535]], "relaxed_in": "r²SCAN+U (U = 2.3 eV on Co)", "starting_structure": "a calculated one from the Alexandria database"}, "ground_state": {"method": "r²SCAN+U", "program": "dft", "energy_above_hull_meV_per_atom": 2, "magnetic_order": "antiferromagnetic"}, "notes_on_the_results": {"notes": ["The conductivity would be 9% higher without four-phonon scattering, and unchanged in the relaxation-time approximation.", "Our own correction for the longest sound waves, which phono3py's mesh samples poorly, gives 14% of the conductivity.", "The grains' walls are taken to scatter every phonon. The conductivity in grains includes 0.60 W/(m K) of tunnelling, which was calculated again with the walls' scattering added to the modes' widths. The values by axis within one grain include tunnelling.", "Tunnelling isn't calculated again for the mean values without four-phonon scattering and with one isotope of each element, but is held at 0.60 W/(m K).", "By the fitted force constants, the lowest optical mode at Γ is 77 cm⁻¹, with 58% of its kinetic energy on La and 33% on Hf; and the lowest mode of the waves that double the cell, at q = (0, 0, 1/2), is 57 cm⁻¹, moving the atoms mostly along a, with 49% of its kinetic energy on La, 32% on Hf and 13% on O. A mode can be low because its atoms are heavy, so these shares needn't show which atom is held most loosely.", "At 600 K its phonons are strongly damped. Heat then also shifts their frequencies, which is left out, and can change the value by a third or more.", "A separate calculation of its harmonic spectrum, by frozen waves, found no imaginary mode at its own wavevectors."]}, "run_times": {"this_property": ["Drawing of randomly displaced supercells: 3 s on 4 vCPUs (AMD EPYC).", "r²SCAN+U single point, 40 runs (spin-polarised): from 89 s (120 atoms, 3 k-points) to 20 min (160 atoms, 4 k-points) on 16 vCPUs (AMD EPYC), summing to 3.7 h.", "PBEsol+U single point, 2 runs (40 atoms, 16 k-points, spin-polarised): 44 to 51 s each on 4 vCPUs (AMD EPYC).", "PBEsol+U single point (40 atoms, 80 k-points, spin-polarised): 48 s on 16 vCPUs (AMD EPYC).", "PBEsol+U search for the lowest filling of the orbitals (40 atoms, 9 k-points, spin-polarised, light settings): 3.5 min on 16 vCPUs (AMD EPYC).", "PBEsol+U relaxation (40 atoms, 16 k-points, spin-polarised, 5 steps): 34 s on 16 vCPUs (AMD EPYC).", "PBEsol+U single point with band energies, 2 runs (40 atoms, 80 k-points, spin-polarised): 51 s (bands at 35 k-points) and 93 s (bands at 74 k-points) on 16 vCPUs (AMD EPYC).", "PBEsol+U DFPT permittivity and Born charges with their ground state (40 atoms, 32 k-points, further k-points of its own for the field's response, spin-polarised): 7.9 min on 16 vCPUs (AMD EPYC).", "phono3py and FourPhonon, phonon Boltzmann transport with three-phonon scattering and randomly sampled four-phonon processes, after a fit of force constants to given forces (20 atoms, 315 three-phonon q-points): 4.9 min on 16 vCPUs (Intel Xeon).", "Together these used 65 vCPU-hours."]}}